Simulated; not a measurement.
{"formula": "MgCdTe2", "space_group": "R3m", "property": "point defect", "of": {"defect": "interstitial H"}, "method": {"name": "DD-RSH-CAM supercell at one k-point, with the atoms held where r²SCAN+rVV10 left them after a search in PBEsol, and corrected for its size", "program": "VASP 6.6.1, with our DFT code for the band gap and the permittivities, and pydefect 0.10.1 for the correction", "known_error": "Hydrogen's levels were 0.13 eV from measured ones on average in eight semiconductors."}, "notes": ["Charges from +1 to −1 were calculated, in a supercell of 48 atoms whose images lie 12.1 Å apart. There, at one mean-value k-point, away from Γ, VASP relaxed twelve defect structures with PBEsol, and then, with r²SCAN+rVV10, the best at each charge that the defect held. A relaxation stops, often at its first step in the second functional, once it is predicted to gain under 4 meV more in the first or 8 meV in the second, and that gain is counted. One that runs out of steps may have up to 50 meV left. The size correction (after Kumagai and Oba) uses a static permittivity of 8.6 to 8.7 by axis.", "VASP then ran DD-RSH-CAM on four of the defect's structures and on the perfect cell, with the atoms held. Those are the states that were stable in r²SCAN or might become so, and the hybrid hasn't tested any other charge. The valence-band top is the perfect cell's highest level, moved by r²SCAN's step from its k-point to the true top, and the gap of 2.8 eV is DD-RSH-CAM's by our DFT code. These values leave out spin–orbit coupling, which narrows the ground state's gap by 0.26 eV. DD-RSH-CAM's share of exact exchange falls from 100% at short range to 16% at long range, which is the inverse of the crystal's electronic permittivity, and is half way between at 0.4 Å.", "Only its likeliest places were calculated, so a lower one may have been missed. Only the nearest neighbours are listed, so longer bonds may be left out.", "The remaining notes are on the crystal's structure and ground state.", "The gap in r²SCAN+rVV10 is typically 20 to 30% too narrow, by our tests.", "With spin–orbit coupling a gap in r²SCAN+rVV10 is usually too narrow, so it needn't be nearer the real one than the gap without."], "values": {"host_band_gap_eV": 2.77, "stable_charges": [1, -1], "transition_levels": [{"charges": "+1/-1", "above_valence_band_eV": 1.42, "below_conduction_band_eV": 1.34}]}, "structure": {"cell": {"a": 4.585, "c": 22.399}, "sites": [["Mg", "3a", 0, 0, 0], ["Cd", "3a", 0, 0, 0.4986], ["Te", "3a", 0, 0, 0.3725], ["Te", "3a", 0, 0, 0.8755]], "relaxed_in": "r²SCAN+rVV10", "starting_structure": "a calculated one from the Alexandria database"}, "ground_state": {"method": "r²SCAN+rVV10", "program": "our DFT code", "energy_above_hull_meV_per_atom": 2, "magnetic_order": "none"}, "notes_on_the_results": {"notes": ["As the Fermi level rises through the gap, the defect's charge goes from +1 to −1. (+1/−1) lies 1.42 eV above the valence-band top and 1.34 eV below the conduction-band bottom. It takes more than one electron at once (negative U), and there the charge 0 lies 0.61 eV higher.", "Counting from the valence-band top, the study from r²SCAN+rVV10's energies, in HSE06's gap of 2.2 eV, has (+1/−1) at 1.07 eV. That puts (+1/−1) 1.15 eV below HSE06's conduction-band bottom.", "At a charge of +1, it has 1 Te at 1.69 Å. At a charge of −1, it has 3 Mg at 2.02 to 2.10 Å."]}, "run_times": {"this_property": ["Our DFT code, r²SCAN DFPT permittivity and Born charges with their ground state (4 atoms, 108 k-points, 500-point k-mesh for the density and further k-points of its own for the field's response): 60 s on 4 vCPUs (AMD EPYC).", "Our DFT code, RPA@r²SCAN dielectric matrix at one q-point with its ground state (4 atoms, 4 k-points, 1,220 empty bands, 150 eV screening cutoff): 10 s on 16 vCPUs (AMD EPYC).", "Our DFT code, DD-RSH-CAM single point (4 atoms, 64 k-points): 24 s on 16 vCPUs (AMD EPYC).", "Our DFT code, r²SCAN single point, 2 runs (4 atoms): 4 s (64 k-points) and 8 s (256 k-points) on 4 vCPUs (AMD EPYC).", "Our DFT code, r²SCAN single point with band energies, 3 runs (4 atoms): from 4 s (196 k-points, bands at 4 k-points) to 11 s (64 k-points, bands at 68 k-points) on 4 vCPUs (AMD EPYC), summing to 20 s.", "Our DFT code, HSE06 single point (4 atoms, 64 k-points): 15 s on 16 vCPUs (AMD EPYC).", "Our DFT code, r²SCAN DFPT Γ-point phonons, permittivity and Born charges with their ground state (4 atoms, 108 k-points, 500-point k-mesh for the density and further k-points of its own for the field's response): 48 s on 4 vCPUs (AMD EPYC).", "pydefect, finite-size charge corrections, 19 runs: 2 to 4 s each on 4 vCPUs, summing to 45 s.", "Its runs, timed or not, include those on the perfect crystal, and the semilocal search for the defect's structures."]}}